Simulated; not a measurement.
{"formula": "Zr2RhPt9", "space_group": "P4/mmm", "property": "relaxed structure and formation energy", "method": {"name": "r²SCAN", "program": "our DFT code", "known_error": "On alloys and other crystals with few anions or none in our tests, it missed measured formation enthalpies by 0.05 eV per atom and volumes by 1.5% on average. Its competing phases and elements may have used any of our builds. Put on one zero, their energies agreed within 0.13 meV per atom in nine of ten, but about one magnetic run in fifty ended in another state."}, "notes": ["A learned potential took the relaxation's first steps, and DFT finished it. No distortion of lower symmetry was looked for, except any that an order of spins or orbitals brings, so the crystal may be unstable against one.", "The values with spin–orbit coupling rest on a further run, with no atom moved and the spins started along c. All the others leave it out. In our tests on six compounds, our DFT code and VASP differed by 0.01 eV per atom on average in the coupling's effect on the formation energy.", "The hull is built from a list of measured and predicted phases of these elements, in the same method. Most of those were relaxed by a learned potential and then loosely by DFT, which in a few left the potential's cell as it was.", "In our tests the cohesive energies of 22 transition metals missed by 0.4 eV per atom on average, and a compound carries its elements' errors in proportion.", "The states at the Fermi level are averaged over about 0.1 eV.", "A label such as Pt1 counts that element's sites, in the structure's order.", "The formation energy is relative to ω-Zr (lower in r²SCAN than its usual form), fcc Rh and fcc Pt.", "Our list of phases has no other structure of this formula, so none was compared.", "The magnetic orders were compared without spin–orbit coupling, which is strong on Rh, and can change which is lowest.", "r²SCAN can give a metal moments that are too large, or that the real one lacks, and can choose the wrong order."], "structure": {"cell": {"a": 3.987, "c": 11.986}, "sites": [["Zr", "2g", 0, 0, 0.328], ["Rh", "1a", 0, 0, 0], ["Pt", "1c", 0.5, 0.5, 0], ["Pt", "2e", 0, 0.5, 0.5], ["Pt", "2h", 0.5, 0.5, 0.3325], ["Pt", "4i", 0, 0.5, 0.165]], "relaxed_in": "r²SCAN", "before_relaxation": {"source": "a calculated one from the Alexandria database", "space_group": "P4/mmm", "cell": {"a": 4.016, "c": 12.071}, "sites": [["Zr", "2g", 0, 0, 0.3279], ["Rh", "1a", 0, 0, 0], ["Pt", "1c", 0.5, 0.5, 0], ["Pt", "2e", 0, 0.5, 0.5], ["Pt", "2h", 0.5, 0.5, 0.3325], ["Pt", "4i", 0, 0.5, 0.1653]]}}, "values": {"formation_energy_eV_per_atom": -0.722, "energy_above_hull_meV_per_atom": 45, "cohesive_energy_eV_per_atom": 6.38, "band_gap_eV": 0.0, "states_at_fermi_level_per_eV_per_atom": 0.73, "unenhanced_sommerfeld_coefficient_mJ_per_K2_per_mol_of_atoms": 1.71, "density_g_per_cm3": 17.79, "volume_Å3_per_atom": 15.88, "magnetic_order": "antiferromagnetic", "kind_of_order_is_decided_in_this_method": true, "net_moment_μB_per_formula_unit": 0.0, "formation_energy_with_spin_orbit_eV_per_atom": -0.698, "band_gap_with_spin_orbit_eV": 0.0, "states_at_fermi_level_with_spin_orbit_per_eV_per_atom": 0.76, "dimensions_of_bonding": 3, "is_polar": false, "nearest_neighbours_Å": {"Zr–Pt": 2.79, "Pt–Pt": 2.81, "Rh–Pt": 2.81}, "neighbours": {"Zr": "12 Pt (4 at 2.79, 4 at 2.82 and 4 at 2.87 Å) [cuboctahedron]", "Rh": "12 Pt (8 at 2.81 and 4 at 2.82 Å) [cuboctahedron]", "Pt1": "8 Pt at 2.81 Å and 4 Rh at 2.82 Å [cuboctahedron]", "Pt2": "8 Pt (4 at 2.82 and 4 at 2.83 Å) and 4 Zr at 2.87 Å [cuboctahedron]", "Pt3": "4 Zr at 2.82 Å and 8 Pt at 2.83 Å [cuboctahedron]", "Pt4": "2 Zr at 2.79 Å, 2 Rh at 2.81 Å and 8 Pt (2 at 2.81, 4 at 2.82 and 2 at 2.83 Å) [cuboctahedron]"}, "shortest_distances_of_other_pairs_Å": {"Zr–Rh": 3.93, "Zr–Zr": 3.99, "Rh–Rh": 3.99}, "lowest_mixture_of_other_formulas": [{"formula": "ZrPt3", "space_group": "P6_3/mmc", "share_of_atoms": 0.48, "formation_energy_eV_per_atom": -1.119, "structure_is_from": "the Materials Project"}, {"formula": "ZrPt8", "space_group": "I4/mmm", "share_of_atoms": 0.42, "formation_energy_eV_per_atom": -0.544, "structure_is_from": "the Materials Project"}, {"formula": "Rh5Pt", "space_group": "Cmmm", "share_of_atoms": 0.1, "formation_energy_eV_per_atom": -0.017, "structure_is_from": "Alexandria"}], "energy_above_that_mixture_meV_per_atom": 45}, "run_times": {"relaxation_and_ground_state": ["The learned potential PET-MAD, first guess at the structure, which DFT may not use (12 atoms): 13 s on 4 vCPUs (AMD EPYC).", "Our DFT code, r²SCAN single point, 6 runs (12 atoms): from 24 s (243 k-points, light settings) to 62 s (200 k-points, spin-polarised, light settings) on 4 vCPUs (Intel Xeon), summing to 4.4 min.", "Our DFT code, r²SCAN single point, 8 runs (spin-polarised): from 14 s (24 atoms, 98 k-points, light settings) to 57 s (24 atoms, 280 k-points) on 16 vCPUs, summing to 3.3 min.", "Our DFT code, r²SCAN relaxation, 3 runs (spin-polarised, 4 steps): from 12 s (12 atoms, 196 k-points) to 33 s (24 atoms, 112 k-points) on 16 vCPUs (AMD EPYC), summing to 59 s.", "Our DFT code, r²SCAN single point with band energies (24 atoms, 280 k-points, bands at 117 k-points, spin-polarised): 1.7 min on 16 vCPUs (AMD EPYC).", "Our DFT code, r²SCAN single point with density of states (24 atoms, 60 k-points, 480-point k-mesh for the density of states, spin-polarised): 53 s on 16 vCPUs (AMD EPYC).", "Our DFT code, r²SCAN+SOC single point with density of states (24 atoms, 60 k-points, 480-point k-mesh for the density of states): 2.4 min on 16 vCPUs (AMD EPYC).", "Together these used 2.8 vCPU-hours."]}}